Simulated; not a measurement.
{"material": "amorphous SiO₂/largely crystalline HfO₂ with an oxide layer of 75% Dy and 25% Cs", "family": "dipole layers between amorphous silica and largely crystalline hafnia", "design": {"dopant": "Dy", "codopant": "Cs", "share": 25}, "added_cations_1e14_per_cm2": {"Cs": 1.81, "Dy": 5.44}, "method": "Learned potentials made this structure. NEP89 quenched the two films, and PET-MAD relaxed them, and then, with every mass set to 25 u, melted the middle of the stack at 5000 K, held it at 3200 K for 4.5 ps, cooled it to 1400 K in 9 ps and then to 100 K, and relaxed it. r²SCAN in our DFT code at 500 eV (PAW, Γ point, dipole correction) then relaxed it for up to 12 steps, towards 0.12 eV/Å. Atoms tagged 0 stayed where the potentials put them, and those tagged 2 moved as one body. The undoped stacks' and crystalline oxides' values were calculated beforehand in our DFT code, with the same PAW files. A threshold shift is the vacuum step of a blank, which is the same stack with a layer of HfO₂, less this stack's. The learned potential is poor for open 4f shells, so it melted Y in place of Dy, and only the DFT relaxation tells the two apart. There Dy is trivalent, with its 4f electrons held in the core, so their levels are left out of the gap.", "check_against_measurements": "This method missed its check: for six elements, differences between mean shifts were 0.32 V off, where 0.25 was allowed and predicting no change gives 0.44. That supports a large change's direction, and not its size. The other quantities are unchecked. No measured shift was compared for Cs. Measured with Dy alone, in other stacks: about −0.25 V from a 1 nm cap, of which an unknown share reached the interface (Van Elshocht et al., Journal of Vacuum Science and Technology B 27, 209, 2009).", "limits": "There is no silicon channel, gate metal or fixed charge, and the layer was put at the interface by hand. The potentials have no explicit long-range electrostatics. PET-MAD's energies favour large dipoles more than r²SCAN's do, so it probably exaggerates differences between layers. The slab's free faces can set its gap. The melt's height is fixed by an assumed volume for each oxide, which the added thickness mostly repeats.", "note": "This is one small glass. Its step scatters from glass to glass by 0.6 to 1.2 V, depending on the layer, so only the mean of many is a prediction. A state's shares are as our DFT code divides it among the atoms, and another division would give other shares.", "caution": "Some of these results are doubtful; see the notes after them.", "zero_of_the_shifts": "The blank only adds HfO₂ to HfO₂, which should shift nothing, yet its vacuum step lies 0.26 ± 0.05 V from that of the stack with no layer, for an unknown cause. So the zero of these shifts is unsure by about that much, and those from the blank were mostly more negative than the measured ones.", "threshold_shift_of_all_cells_V": {"mean": -0.76, "standard_error": 0.079, "cells": 125, "mean_from_the_stack_with_no_layer": -0.489}, "r2SCAN": {"vacuum_step_hafnia_less_silica_eV": -0.533, "slab_gap_eV": 4.323, "highest_filled_state_shares": {"O": 0.96, "Si": 0.0, "Hf": 0.04, "Cs": 0.0, "Dy": 0.0}, "lowest_empty_state_shares": {"O": 0.56, "Si": 0.03, "Hf": 0.23, "Cs": 0.05, "Dy": 0.13}, "threshold_shift_V": -0.435, "largest_force_left_eV_per_angstrom": 0.144, "dopants": {"Cs": {"effective_coordination_number": 7.88, "oxygen_bond_angstrom": 3.178, "share_of_its_oxygens_on_Si": 0.53, "share_of_its_oxygens_on_Hf": 0.53}, "Dy": {"effective_coordination_number": 5.55, "oxygen_bond_angstrom": 2.261, "share_of_its_oxygens_on_Si": 0.35, "share_of_its_oxygens_on_Hf": 0.61}}, "Si_O_Si_bridges": 46, "oxygens_on_one_Si": 5, "O_O_bonds": 0}, "structure_from_the_learned_potentials": {"cell_angstrom": [10.5, 10.5, 30.0], "elements": "O O O Si O O Si O O Si Si Si O O Si Si O Si O Si O Si Si Si O O Si O Si O O O Si Si O O Si O O Si O O Si O O O O O O O O O O Si O Si Si O O Si O O O O O O O O Si O O O O Hf Hf O O O O O O O O Hf Hf O O Hf O O O Hf O O O O Hf Hf O O O O Hf O Hf O O O Hf O Hf Hf O O O O O Hf Hf Hf O O O Hf Hf O O Hf O Hf O O O Hf O Hf O O O O Hf O Hf O O Cs Dy Cs O O O Dy O O Dy O Dy Dy Dy O O O", "tags": "011011110011110001000010000011011101011110111101000011001110011110001010212112212221211212111111112222111222212212111221122122111222221121122211111111111111111111", "positions_angstrom": [[9.99, 1.163, 5.618], [6.834, 1.174, 11.141], [4.724, 3.729, 12.786], [6.334, 0.602, 7.408], [10.227, 8.172, 9.558], [7.525, 5.414, 12.615], [8.178, 4.003, 12.076], [0.45, 9.284, 11.671], [8.33, 4.993, 8.11], [7.31, 4.896, 9.375], [0.043, 1.912, 9.568], [4.182, 8.692, 10.012], [8.37, 9.596, 10.791], [0.351, 3.123, 10.521], [10.016, 8.405, 7.999], [2.273, 7.023, 7.228], [2.165, 5.665, 6.33], [7.503, 6.768, 11.735], [5.89, 4.426, 8.694], [10.462, 2.546, 6.407], [2.137, 4.033, 8.399], [7.879, 7.685, 6.185], [3.834, 3.438, 11.47], [8.198, 4.75, 6.494], [9.816, 9.944, 7.498], [5.176, 10.099, 6.856], [4.969, 8.501, 7.078], [7.59, 0.715, 6.389], [5.262, 0.924, 11.281], [7.212, 6.329, 10.183], [8.616, 7.689, 7.622], [4.399, 2.121, 10.669], [0.916, 4.098, 11.813], [9.633, 8.628, 10.968], [2.608, 6.528, 8.753], [7.753, 3.825, 10.52], [9.007, 10.452, 6.173], [2.323, 3.147, 11.973], [3.768, 4.657, 10.391], [7.821, 0.439, 10.097], [2.565, 0.076, 12.171], [3.49, 7.952, 6.633], [4.805, 7.631, 12.671], [9.014, 7.422, 11.855], [9.036, 1.405, 9.847], [4.262, 8.979, 13.437], [8.546, 9.016, 5.421], [1.195, 4.636, 13.485], [6.987, 0.029, 8.773], [0.841, 7.789, 7.277], [8.214, 6.169, 5.651], [1.482, 3.083, 6.046], [4.194, 7.556, 11.161], [3.65, 10.474, 13.385], [6.249, 7.796, 6.34], [5.566, 3.624, 7.295], [2.43, 5.144, 9.598], [6.424, 7.756, 12.413], [1.066, 0.694, 9.941], [2.477, 4.132, 6.814], [10.492, 2.224, 7.99], [9.763, 4.248, 12.309], [4.94, 9.997, 10.629], [2.621, 9.172, 9.899], [7.838, 2.96, 13.239], [5.664, 2.043, 7.608], [4.088, 3.887, 6.667], [4.992, 8.235, 8.667], [1.692, 10.072, 10.893], [6.736, 4.058, 6.247], [1.342, 5.366, 10.8], [9.41, 3.754, 6.064], [3.557, 0.359, 22.565], [0.877, 9.1, 18.419], [2.144, 5.616, 23.05], [4.79, 3.474, 18.631], [4.749, 6.028, 20.088], [8.765, 2.117, 24.53], [8.767, 9.113, 24.531], [7.485, 5.9, 21.031], [1.029, 0.366, 22.765], [6.28, 3.867, 22.765], [0.707, 9.117, 24.577], [4.326, 2.269, 17.112], [10.061, 0.365, 24.157], [9.971, 1.93, 15.376], [4.766, 0.805, 18.658], [2.145, 9.115, 23.05], [7.636, 7.143, 18.854], [8.766, 5.617, 24.532], [9.99, 3.306, 18.4], [9.052, 3.544, 20.39], [2.146, 0.14, 19.041], [7.572, 3.631, 18.982], [2.366, 5.582, 20.976], [10.154, 1.81, 20.473], [6.258, 7.341, 20.317], [6.211, 2.116, 19.481], [8.808, 7.36, 22.573], [3.515, 9.113, 24.523], [8.809, 0.361, 22.574], [0.707, 2.116, 24.578], [3.191, 7.38, 20.44], [7.573, 8.955, 20.932], [1.471, 5.763, 17.706], [6.281, 0.368, 22.765], [3.556, 3.863, 22.567], [1.028, 3.866, 22.762], [4.809, 7.366, 24.152], [4.757, 8.797, 20.174], [7.397, 9.117, 23.058], [2.143, 2.117, 23.05], [7.681, 0.726, 18.867], [5.955, 2.116, 24.578], [10.339, 7.171, 18.404], [2.312, 2.022, 17.162], [2.345, 7.534, 18.62], [4.808, 0.365, 24.15], [10.061, 3.865, 24.156], [1.128, 2.097, 18.916], [2.363, 2.21, 20.661], [1.03, 7.365, 22.764], [6.282, 7.367, 22.767], [3.558, 3.944, 20.327], [4.809, 3.865, 24.151], [5.955, 5.615, 24.579], [2.337, 9.129, 21.005], [8.815, 0.226, 20.426], [6.189, 1.717, 16.375], [7.395, 2.117, 23.057], [3.514, 2.114, 24.52], [3.516, 5.617, 24.522], [0.708, 5.614, 24.577], [10.061, 7.365, 24.156], [10.424, 0.627, 17.909], [9.179, 7.232, 20.245], [3.558, 7.361, 22.565], [7.614, 2.051, 21.018], [4.351, 6.47, 13.626], [8.806, 3.864, 22.574], [7.396, 5.616, 23.059], [5.955, 9.118, 24.578], [3.666, 0.263, 20.352], [10.034, 9.158, 20.052], [9.836, 5.355, 20.11], [0.675, 7.532, 14.175], [9.768, 3.928, 14.677], [4.458, 8.466, 16.575], [3.098, 0.459, 14.784], [4.839, 2.135, 20.881], [1.117, 9.146, 16.491], [8.533, 1.977, 17.125], [10.491, 5.283, 16.405], [4.336, 3.42, 15.499], [3.213, 4.847, 14.353], [4.971, 0.898, 12.927], [1.166, 0.707, 15.902], [5.988, 2.636, 14.325], [8.73, 5.257, 17.732], [8.098, 3.972, 16.11], [2.67, 5.91, 16.226], [2.113, 4.129, 18.818]]}, "structure_after_r2SCAN": {"cell_angstrom": [10.5, 10.5, 30.0], "elements": "O O O Si O O Si O O Si Si Si O O Si Si O Si O Si O Si Si Si O O Si O Si O O O Si Si O O Si O O Si O O Si O O O O O O O O O O Si O Si Si O O Si O O O O O O O O Si O O O O Hf Hf O O O O O O O O Hf Hf O O Hf O O O Hf O O O O Hf Hf O O O O Hf O Hf O O O Hf O Hf Hf O O O O O Hf Hf Hf O O O Hf Hf O O Hf O Hf O O O Hf O Hf O O O O Hf O Hf O O Cs Dy Cs O O O Dy O O Dy O Dy Dy Dy O O O", "tags": "011011110011110001000010000011011101011110111101000011001110011110001010212112212221211212111111112222111222212212111221122122111222221121122211111111111111111111", "positions_angstrom": [[9.99, 1.163, 5.618], [6.825, 1.085, 11.171], [5.05, 3.638, 12.558], [6.334, 0.602, 7.408], [10.202, 8.13, 9.558], [7.543, 5.284, 12.596], [8.276, 3.965, 11.937], [0.41, 9.192, 11.697], [8.33, 4.993, 8.11], [7.31, 4.896, 9.375], [0.061, 1.761, 9.536], [4.178, 8.601, 10.02], [8.348, 9.547, 10.778], [0.52, 2.814, 10.621], [10.016, 8.405, 7.999], [2.273, 7.023, 7.228], [2.165, 5.665, 6.33], [7.468, 6.666, 11.773], [5.89, 4.426, 8.694], [10.462, 2.546, 6.407], [2.137, 4.033, 8.399], [7.879, 7.685, 6.185], [4.081, 3.424, 11.298], [8.198, 4.75, 6.494], [9.816, 9.944, 7.498], [5.176, 10.099, 6.856], [4.969, 8.501, 7.078], [7.59, 0.715, 6.389], [5.248, 0.845, 11.242], [7.179, 6.297, 10.205], [8.616, 7.689, 7.622], [4.465, 2.036, 10.508], [0.989, 3.908, 11.766], [9.589, 8.564, 10.972], [2.608, 6.528, 8.753], [7.773, 3.766, 10.416], [9.007, 10.452, 6.173], [2.607, 3.232, 11.932], [3.899, 4.658, 10.253], [7.814, 0.402, 10.106], [2.483, 0.025, 12.192], [3.49, 7.952, 6.633], [4.721, 7.428, 12.63], [8.949, 7.374, 11.858], [9.034, 1.363, 9.842], [4.187, 8.81, 13.324], [8.546, 9.016, 5.421], [1.104, 3.983, 13.466], [6.987, 0.029, 8.773], [0.841, 7.789, 7.277], [8.214, 6.169, 5.651], [1.482, 3.083, 6.046], [4.231, 7.394, 11.08], [3.652, 10.324, 13.327], [6.249, 7.796, 6.34], [5.566, 3.624, 7.295], [2.499, 5.125, 9.582], [6.355, 7.57, 12.507], [1.019, 0.475, 9.832], [2.477, 4.132, 6.814], [10.492, 2.224, 7.99], [9.825, 4.37, 12.062], [4.92, 9.904, 10.637], [2.608, 9.043, 9.962], [8.022, 2.763, 12.942], [5.664, 2.043, 7.608], [4.088, 3.887, 6.667], [4.992, 8.235, 8.667], [1.652, 9.956, 10.902], [6.736, 4.058, 6.247], [1.423, 5.229, 10.804], [9.41, 3.754, 6.064], [3.243, -0.366, 22.067], [0.603, 8.44, 17.992], [1.831, 4.891, 22.552], [4.38, 2.684, 18.127], [4.433, 5.301, 19.561], [8.451, 1.392, 24.031], [8.453, 8.388, 24.032], [7.153, 5.163, 20.53], [0.716, -0.359, 22.266], [5.967, 3.142, 22.267], [0.394, 8.392, 24.078], [3.999, 1.471, 16.51], [9.747, -0.36, 23.659], [9.706, 1.253, 14.973], [4.454, 0.043, 18.101], [1.832, 8.391, 22.552], [7.322, 6.453, 18.358], [8.452, 4.892, 24.034], [9.658, 2.601, 17.935], [8.692, 2.843, 19.902], [1.858, -0.51, 18.558], [7.238, 2.921, 18.466], [2.056, 4.887, 20.481], [9.814, 1.119, 19.996], [5.946, 6.598, 19.83], [5.876, 1.384, 18.903], [8.495, 6.635, 22.074], [3.202, 8.389, 24.025], [8.495, -0.364, 22.075], [0.393, 1.392, 24.079], [2.895, 6.671, 19.975], [7.284, 8.217, 20.43], [1.166, 5.102, 17.354], [5.968, -0.357, 22.266], [3.242, 3.138, 22.068], [0.714, 3.141, 22.264], [4.495, 6.641, 23.653], [4.463, 8.086, 19.704], [7.083, 8.392, 22.559], [1.83, 1.392, 22.551], [7.382, -0.012, 18.368], [5.641, 1.391, 24.08], [10.04, 6.56, 17.999], [1.949, 1.459, 16.73], [2.047, 6.865, 18.173], [4.494, -0.36, 23.652], [9.747, 3.14, 23.658], [0.826, 1.431, 18.483], [2.054, 1.502, 20.208], [0.716, 6.64, 22.265], [5.968, 6.642, 22.268], [3.25, 3.223, 19.824], [4.495, 3.141, 23.652], [5.642, 4.89, 24.08], [2.018, 8.417, 20.495], [8.488, -0.465, 19.955], [6.024, 1.12, 16.022], [7.082, 1.392, 22.558], [3.2, 1.389, 24.022], [3.202, 4.892, 24.023], [0.395, 4.89, 24.078], [9.747, 6.64, 23.658], [10.144, -0.07, 17.424], [8.867, 6.597, 19.772], [3.244, 6.637, 22.067], [7.267, 1.341, 20.502], [4.137, 6.262, 13.514], [8.492, 3.139, 22.075], [7.082, 4.892, 22.56], [5.641, 8.393, 24.08], [3.387, -0.452, 19.855], [9.74, 8.51, 19.61], [9.45, 4.672, 19.561], [0.668, 6.894, 13.819], [9.692, 3.305, 14.414], [4.289, 7.804, 16.348], [3.158, 0.196, 14.795], [4.545, 1.344, 20.354], [0.942, 8.498, 16.068], [8.296, 1.252, 16.728], [10.176, 4.674, 16.087], [4.264, 2.932, 15.19], [3.206, 4.371, 14.064], [4.904, 0.799, 12.864], [0.899, 0.056, 15.505], [6.199, 2.512, 14.266], [8.383, 4.609, 17.334], [7.78, 3.332, 15.645], [2.407, 5.234, 15.914], [1.747, 3.431, 18.42]]}, "notes_on_the_results": {"known_limit": "Where our DFT code holds a lanthanide's 4f shell in the core, it uses pslibrary's PAW files with an added f projector. That projector was set by agreement with VASP, so a repeat in VASP isn't wholly independent. "}, "run_times": ["melt and quench of 2 cells with the learned potential PET-MAD, 64 runs (162 atoms): 1,912 to 5,877 s each on 4 vCPUs (AMD EPYC, Intel Xeon).", "r²SCAN relaxation in our DFT code, 126 runs (162 atoms): 134 to 1,678 s each on 16 vCPUs (AMD EPYC, Intel Xeon).", "HSE06 single point in our DFT code, 4 runs (162 atoms): 499 to 772 s each on 16 vCPUs (AMD EPYC)."]}